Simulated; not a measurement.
{"formula": "Ta2IrB2", "space_group": "Immm", "property": "relaxed structure and formation energy", "method": {"name": "r²SCAN", "program": "dft", "known_error": "On alloys and other crystals with few anions or none in our tests, it missed measured formation enthalpies by 0.05 eV per atom and volumes by 1.5% on average. Its competing phases and elements may have used any of our builds. Put on one zero, their energies agreed within 0.13 meV per atom in nine of ten, but about one magnetic run in fifty ended in another state."}, "notes": ["A learned potential took the relaxation's first steps, and DFT finished it. No distortion of lower symmetry was looked for, except any that an order of spins or orbitals brings, so the crystal may be unstable against one.", "The values with spin–orbit coupling rest on a further run, with no atom moved. All the others leave it out.", "The hull is built from a list of measured and predicted phases of these elements, in the same method. Most of those were relaxed by a learned potential and then loosely by DFT, which in a few left the potential's cell as it was.", "In our tests the cohesive energies of 22 transition metals missed by 0.4 eV per atom on average, and a compound carries its elements' errors in proportion.", "The states at the Fermi level are averaged over about 0.1 eV.", "The formation energy is relative to bcc Ta, fcc Ir and α-rhombohedral B.", "Our list of phases has no other structure of this formula, so none was compared."], "structure": {"cell": {"a": 3.323, "b": 4.784, "c": 7.506}, "sites": [["Ta", "4i", 0, 0, 0.2961], ["Ir", "2b", 0, 0.5, 0.5], ["B", "4g", 0, 0.3101, 0]], "relaxed_in": "r²SCAN", "before_relaxation": {"source": "a calculated one from the Alexandria database", "space_group": "Immm", "cell": {"a": 3.341, "b": 4.809, "c": 7.553}, "sites": [["Ta", "4i", 0, 0, 0.2962], ["Ir", "2b", 0, 0.5, 0.5], ["B", "4g", 0, 0.3117, 0]]}}, "values": {"formation_energy_eV_per_atom": -0.764, "energy_above_hull_meV_per_atom": 58, "cohesive_energy_eV_per_atom": 7.85, "band_gap_eV": 0.0, "states_at_fermi_level_per_eV_per_atom": 0.42, "unenhanced_sommerfeld_coefficient_mJ_per_K2_per_mol_of_atoms": 1.0, "density_g_per_cm3": 16.03, "volume_Å3_per_atom": 11.93, "magnetic_order": "none", "formation_energy_with_spin_orbit_eV_per_atom": -0.769, "band_gap_with_spin_orbit_eV": 0.0, "states_at_fermi_level_with_spin_orbit_per_eV_per_atom": 0.45, "dimensions_of_bonding": 3, "is_polar": false, "nearest_neighbours_Å": {"B–B": 1.82, "Ir–B": 2.23, "Ta–B": 2.43}, "neighbours": {"Ta": "6 B (4 at 2.43 and 2 at 2.67 Å), 4 Ir (2 at 2.77 and 2 at 2.84 Å) and 7 Ta (4 at 2.99, 1 at 3.06 and 2 at 3.32 Å)", "Ir": "4 B at 2.23 Å and 8 Ta (4 at 2.77 and 4 at 2.84 Å)", "B": "1 B at 1.82 Å, 2 Ir at 2.23 Å and 6 Ta (4 at 2.43 and 2 at 2.67 Å)"}, "shortest_distances_of_other_pairs_Å": {"Ir–Ir": 3.32}, "lowest_mixture_of_other_formulas": [{"formula": "Ta5B6", "space_group": "Cmmm", "share_of_atoms": 0.733, "formation_energy_eV_per_atom": -0.849, "structure_is_from": "the Materials Project"}, {"formula": "TaIr3", "space_group": "Pm-3m", "share_of_atoms": 0.267, "formation_energy_eV_per_atom": -0.751, "structure_is_from": "the Materials Project"}], "energy_above_that_mixture_meV_per_atom": 58}, "notes_on_the_results": {"notes": ["No lower state came from starting with parallel or opposed spins."]}, "run_times": {"relaxation_and_ground_state": ["The learned potential PET-MAD, first guess at the structure, which DFT may not use (5 atoms): 14 s on 4 vCPUs (AMD EPYC).", "r²SCAN single point, 7 runs: from 6 s (5 atoms, 135 k-points, spin-polarised) to 13 s (10 atoms, 288 k-points, spin-polarised, light settings) on 4 vCPUs (AMD EPYC), summing to 64 s.", "r²SCAN single point, 3 runs (10 atoms, 288 k-points, spin-polarised, light settings): 7 to 9 s each on 16 vCPUs (AMD EPYC), summing to 24 s.", "r²SCAN relaxation (5 atoms, 648 k-points, 6 steps): 16 s on 4 vCPUs (AMD EPYC).", "r²SCAN single point with band energies (5 atoms, 768 k-points, bands at 555 k-points): 15 s on 4 vCPUs (AMD EPYC).", "r²SCAN single point with density of states (5 atoms, 360 k-points, 2,880-point k-mesh for the density of states): 11 s on 4 vCPUs (AMD EPYC).", "r²SCAN+SOC single point with density of states (5 atoms, 360 k-points, 2,880-point k-mesh for the density of states): 11 s on 16 vCPUs (AMD EPYC).", "Together these used 17 vCPU-minutes."]}}